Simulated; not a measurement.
{"formula": "TlV2Cl8", "space_group": "C2/m", "property": "electric field gradients and quadrupole couplings", "method": {"name": "r²SCAN+U+rVV10 (U = 1 eV on V)", "program": "dft", "known_error": "In our tests on 74 crystals, none a known magnet or with a U, 83 quadrupole couplings lay typically 10% from the measured ones, but small ones can be far off, and in four salts with nearly degenerate d orbitals Fe's Mössbauer splittings were mostly 1.6 to 3 times too large."}, "notes": ["The gradients are for atoms at rest. Vzz is the tensor's principal value of largest size. A coupling is the size of eQVzz/h, for the isotope's tabulated quadrupole moment Q (Stone, IAEA, INDC(NDS)-0833, 2021). A site's number counts its element's sites in the structure's order.", "Spin–orbit coupling is left out, which can move the gradients at and beside Tl. In our tests it moved some heavy elements' by next to nothing, and Bi's in Bi₂Se₃ by over half.", "We haven't compared a gradient at Tl with measurement, so the known error doesn't cover it.", "The gradients are those of the magnetic state, whose order, uneven filling of the orbitals or slight distortion can give a site a gradient or an asymmetry that the structure's symmetry forbids. Where it makes a site's atoms differ, the largest is given. An NQR line leaves out the hyperfine field of that order, which would split it.", "The remaining notes are on the crystal's structure and ground state.", "r²SCAN+U+rVV10 can choose the wrong magnetic order, or give one to a crystal that really has none."], "caution": "Some of these results are doubtful; see the notes after them.", "structure": {"cell": {"a": 12.653, "b": 6.789, "c": 7.893, "beta": 108.55}, "sites": [["Tl", "2a", 0, 0, 0], ["V", "4i", 0.2058, 0, 0.6888], ["Cl", "4i", 0.1735, 0, 0.3988], ["Cl", "4i", 0.3858, 0, 0.8176], ["Cl", "8j", 0.1265, 0.249, 0.7754]], "relaxed_in": "r²SCAN+U+rVV10 (U = 1 eV on V)", "starting_structure": "a calculated one from the Alexandria database"}, "values": {"sites": {"Tl": {"Vzz_1e21_V_per_m2": -8.79, "asymmetry": 0.43}, "V": {"Vzz_1e21_V_per_m2": 2.52, "asymmetry": 0.06, "isotope": "51V", "quadrupole_coupling_size_MHz": 3.17, "highest_NQR_line_MHz": 0.68}, "Cl1": {"Vzz_1e21_V_per_m2": 9.55, "asymmetry": 0.35, "Vzz_axis": "towards a neighbouring V", "isotope": "35Cl", "quadrupole_coupling_size_MHz": 18.9, "highest_NQR_line_MHz": 9.61}, "Cl2": {"Vzz_1e21_V_per_m2": 8.5, "asymmetry": 0.2, "Vzz_axis": "towards a neighbouring V", "isotope": "35Cl", "quadrupole_coupling_size_MHz": 16.8, "highest_NQR_line_MHz": 8.46}, "Cl3": {"Vzz_1e21_V_per_m2": 7.68, "asymmetry": 0.74, "Vzz_axis": "towards a neighbouring V", "isotope": "35Cl", "quadrupole_coupling_size_MHz": 15.2, "highest_NQR_line_MHz": 8.26}}}, "ground_state": {"method": "r²SCAN+U+rVV10", "program": "dft", "energy_above_hull_meV_per_atom": 115, "magnetic_order": "ferromagnetic", "kind_of_order_is_decided_in_this_method": false}, "notes_on_the_results": {"notes": ["By Löwdin's projections, Cl1's p orbital along the axis of Vzz holds 1.67 electrons, and the two across it 1.88 each on average; Cl2's p orbital along the axis of Vzz holds 1.67 electrons, and the two across it 1.86 each on average; Cl3's p orbital along the axis of Vzz holds 1.67 electrons, and the two across it 1.85 each on average. These counts move charge from anions to cations, so they compare only between sites with like neighbours, and to about 0.03 electron. In our tests such counts followed large changes of a gradient, but not always those of about 10%.", "At Tl and V, a coarser mesh of k-points may change the gradient by up to a quarter, or by 0.04 × 10²¹ V/m² where it is small.", "The remaining notes are on the crystal's structure and ground state.", "The magnetic order is undecided, since the lowest states are too close to rank with confidence.", "The electrons with a U may settle in several states, and this is the lowest that a search found in this cell.", "The ground state's Fermi level lies about 0.2 eV below a gap of about 1.4 eV, with 1 hole between them for every 11 atoms.", "The crystal comes out as a metal with its U, which suits insulators: a U favours moments, and an order of charges or orbitals that would open a gap can be missed."]}, "run_times": {"this_property": ["r²SCAN+U+rVV10 single point with electric field gradients, 2 runs (11 atoms, spin-polarised): 88 s (300 k-points) and 2.1 min (576 k-points) on 16 vCPUs (Intel Xeon).", "r²SCAN+U+rVV10 single point (11 atoms, 384 k-points, spin-polarised): 66 s on 16 vCPUs (Intel Xeon).", "Together these used 75 vCPU-minutes."]}}